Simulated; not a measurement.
{"formula": "TlBaPaS4", "space_group": "I4mm", "property": "relaxed structure and formation energy", "method": {"name": "r²SCAN+rVV10", "program": "dft", "known_error": "On compounds of Pa to Cm in our tests, with or without rVV10, it missed over 50 measured formation enthalpies by 0.07 to 0.08 eV per atom and 147 volumes by 2.2% on average. Its competing phases and elements may have used any of our builds. Put on one zero, their energies agreed within 0.13 meV per atom in nine of ten, but about one magnetic run in fifty ended in another state."}, "notes": ["A learned potential took the relaxation's first steps, and DFT finished it. No distortion of lower symmetry was looked for, except any that an order of spins or orbitals brings, so the crystal may be unstable against one.", "The values with spin–orbit coupling rest on a further run, with no atom moved. All the others leave it out. With Pa to Cm we haven't tested the coupling's effect on the formation energy against measurement, and it can differ much between functionals and between programs.", "The hull is built from a list of measured and predicted phases of these elements, in the same method. Most of those were relaxed by a learned potential and then loosely by DFT, which in a few left the potential's cell as it was.", "In our tests the cohesive energies of Th to Cm missed by up to 1 eV per atom.", "Without spin–orbit coupling, which lowers free atoms of Tl, Pb, Bi and Po, the cohesive energy is too high.", "A label such as S1 counts that element's sites, in the structure's order.", "Our list of phases has no other structure of this formula, so none was compared.", "Few compounds of Pa have been made, so a missing competing phase is likelier than usual.", "Protactinium has no stable isotope, so this crystal is radioactive.", "The gap in r²SCAN+rVV10 is typically 20 to 30% too narrow, by our tests.", "With spin–orbit coupling a gap in r²SCAN+rVV10 is usually too narrow, so it needn't be nearer the real one than the gap without."], "structure": {"cell": {"a": 5.215, "c": 15.725}, "sites": [["Tl", "2a", 0, 0, 0], ["Ba", "2a", 0, 0, 0.2891], ["Pa", "2a", 0, 0, 0.6451], ["S", "2a", 0, 0, 0.4835], ["S", "2a", 0, 0, 0.8112], ["S", "4b", 0, 0.5, 0.1559]], "relaxed_in": "r²SCAN+rVV10", "before_relaxation": {"source": "a calculated one from the Alexandria database", "space_group": "I4mm", "cell": {"a": 5.265, "c": 15.86}, "sites": [["Tl", "2a", 0, 0, 0], ["Ba", "2a", 0, 0, 0.2891], ["Pa", "2a", 0, 0, 0.6459], ["S", "2a", 0, 0, 0.4852], ["S", "2a", 0, 0, 0.8104], ["S", "4b", 0, 0.5, 0.1566]]}}, "values": {"formation_energy_eV_per_atom": -1.69, "energy_above_hull_meV_per_atom": 47, "cohesive_energy_eV_per_atom": 5.08, "band_gap_eV": 1.73, "gap_is_direct": false, "least_direct_gap_eV": 1.76, "density_g_per_cm3": 5.44, "volume_Å3_per_atom": 30.54, "magnetic_order": "none", "formation_energy_with_spin_orbit_eV_per_atom": -1.675, "band_gap_with_spin_orbit_eV": 1.51, "least_direct_gap_with_spin_orbit_eV": 1.51, "dimensions_of_bonding": 3, "is_polar": true, "nearest_neighbours_Å": {"Pa–S": 2.54, "Tl–S": 2.97, "Ba–S": 3.06}, "neighbours": {"Tl": "1 S at 2.97 Å [4 more S at 3.58 Å]", "Ba": "9 S (1 at 3.06, 4 at 3.34 and 4 at 3.70 Å)", "Pa": "6 S (1 at 2.54 and 5 at 2.61 Å) [PaS₆ octahedron, angles 86 to 94°]", "S1": "1 Pa at 2.54 Å and 1 Ba at 3.06 Å", "S2": "1 Pa at 2.61 Å, 1 Tl at 2.97 Å and 4 Ba at 3.70 Å", "S3": "2 Pa at 2.61 Å (173° apart) and 2 Ba at 3.34 Å"}, "lowest_mixture_of_other_formulas": [{"formula": "Ba5Pa3S12", "space_group": "P-62m", "share_of_atoms": 0.544, "formation_energy_eV_per_atom": -2.245, "structure_is_by_analogy": true}, {"formula": "Tl3PaS4", "space_group": "Cmmm", "share_of_atoms": 0.381, "formation_energy_eV_per_atom": -1.038, "structure_is_from": "OQMD"}, {"formula": "BaPa2S6", "space_group": "C2/c", "share_of_atoms": 0.061, "formation_energy_eV_per_atom": -1.963, "structure_is_by_analogy": true}, {"formula": "S", "share_of_atoms": 0.014}], "energy_above_that_mixture_meV_per_atom": 47}, "notes_on_the_results": {"notes": ["Through its 9 S, Ba shares faces with 4 Ba and 4 Pa, and corners with 4 Ba and 1 Pa. Through its 6 S, Pa shares faces with 4 Ba, and corners with 1 Ba and 4 Pa (Pa–S–Pa 173°). That count leaves out Tl.", "The formation energy is relative to hcp Tl, bcc Ba, tetragonal Pa and orthorhombic S₈.", "No moments survive from a start with parallel spins.", "The band gap is indirect, from the zone-boundary point k = (0.5, 0.5, 0) to Γ. The least direct gap lies at the zone-boundary point k = (0.5, 0.5, 0). Here k is in the reciprocal axes of the conventional cell."]}, "run_times": {"relaxation_and_ground_state": ["The learned potential PET-MAD, first guess at the structure, which DFT may not use (7 atoms): 14 s on 4 vCPUs (AMD EPYC).", "r²SCAN+rVV10 single point, 2 runs (7 atoms): 11 s (32 k-points) and 18 s (36 k-points, spin-polarised) on 4 vCPUs (Intel Xeon).", "r²SCAN+rVV10 relaxation (7 atoms, 36 k-points, 7 steps): 22 s on 4 vCPUs (Intel Xeon).", "r²SCAN+rVV10 relaxation (7 atoms, 200 k-points, 4 steps): 19 s on 16 vCPUs (Intel Xeon).", "r²SCAN+rVV10 single point with band energies, 2 runs (7 atoms, 36 k-points): 7 s (bands at 15 k-points) and 17 s (bands at 50 k-points) on 4 vCPUs (Intel Xeon).", "r²SCAN+rVV10+SOC single point with band energies (7 atoms, 32 k-points, bands at 8 k-points): 23 s on 4 vCPUs (Intel Xeon).", "r²SCAN+rVV10+SOC single point with band energies (7 atoms, 32 k-points, with a search for the band edges over many further k-points): 16 s on 16 vCPUs (Intel Xeon).", "Together these used 17 vCPU-minutes."]}}